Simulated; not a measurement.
{"material": "amorphous Hf₈₅Ba₁₅ oxide", "nominal_atomic_percent": {"Ba": 5.26, "Hf": 29.82, "O": 64.91}, "how_its_cells_were_made": "The learned potential PET-MAD-S 1.6 cooled 6 melts of about 101 atoms (starting temperature 4400 to 4500 K) at 97 to 99 K/ps, with its pressure corrected to DFT's, to 45% of their starting temperature, and then to 300 K in a few ps. VASP, in r²SCAN+rVV10 without spin, then relaxed each glass's atoms and volume at 0 K. Springs kept the hot anions from pairing. So fast a quench leaves more disorder than a real glass has, and the composition may really crystallise or unmix.", "cell": "Number 5 of 6. One cell's values scatter about the glass's.", "atoms_in_the_cell": {"Ba": 5, "Hf": 30, "O": 65}, "structure": {"method": "A learned potential's quench, last relaxed in r²SCAN+rVV10 by our DFT code.", "cubic_cell_side_angstrom": 10.976, "positions_angstrom": {"Ba": [[5.11, 0.93, 6.66], [4.99, 10.54, 10.4], [9.46, 4.75, 8.69], [8.85, 8.85, 9.55], [7.52, 7.44, 4.82]], "Hf": [[8.15, 4.73, 1.48], [0.23, 6.53, 0.2], [1.66, 9.59, 5.33], [5.9, 3.82, 9.15], [7.58, 1.87, 10.89], [4.08, 6.73, 10.28], [7.23, 3.53, 5.89], [4.34, 9.89, 3.63], [2.2, 9.01, 0.91], [2.21, 1.11, 2.28], [5.78, 7.53, 1.83], [2.07, 3.48, 9.89], [3.53, 3.48, 4.24], [10.28, 5.22, 4.87], [1.64, 10.74, 8.58], [10.69, 8.32, 3.04], [3.54, 4.58, 7.11], [9.6, 2.33, 3.24], [1.24, 6.79, 7.72], [6.21, 6.76, 7.87], [8.81, 1.2, 7.92], [2.61, 6.58, 3.85], [9.16, 10.7, 5.01], [10.71, 0.9, 10.95], [6.35, 2.0, 3.16], [1.1, 4.15, 2.19], [3.85, 8.57, 7.3], [7.68, 10.18, 1.92], [0.78, 2.06, 5.8], [4.45, 3.85, 1.14]], "O": [[3.38, 6.55, 7.98], [10.01, 4.38, 2.66], [7.55, 3.95, 10.55], [9.44, 2.09, 9.88], [8.49, 2.62, 1.55], [0.17, 2.12, 1.75], [5.44, 3.03, 4.97], [8.38, 5.11, 5.81], [1.73, 4.67, 8.22], [10.63, 0.88, 4.45], [9.81, 6.81, 3.79], [1.67, 8.85, 7.59], [1.16, 6.28, 2.07], [5.53, 7.92, 6.4], [7.83, 3.24, 3.96], [7.23, 6.28, 2.44], [4.23, 2.27, 2.68], [10.91, 6.96, 9.19], [5.06, 8.16, 8.99], [5.87, 5.77, 9.58], [8.15, 0.74, 3.45], [8.94, 9.34, 3.3], [10.54, 2.17, 7.35], [2.64, 2.98, 6.06], [1.04, 10.77, 1.28], [7.03, 8.76, 0.66], [2.39, 0.07, 4.02], [2.15, 7.18, 10.63], [7.98, 1.54, 6.04], [1.75, 8.55, 3.31], [3.55, 10.48, 1.81], [2.18, 7.49, 5.66], [5.47, 2.49, 10.63], [3.2, 4.74, 2.64], [9.28, 5.96, 0.34], [3.72, 5.28, 5.2], [1.73, 2.64, 3.63], [4.91, 5.89, 1.0], [8.96, 10.37, 6.97], [2.39, 9.87, 10.2], [10.7, 9.24, 4.97], [6.49, 0.77, 1.41], [3.7, 4.59, 10.27], [5.45, 0.44, 4.18], [6.23, 3.74, 2.0], [5.73, 4.87, 7.12], [6.23, 9.18, 3.09], [3.72, 10.45, 8.09], [1.51, 1.58, 9.65], [0.02, 8.4, 1.01], [10.9, 5.96, 6.58], [7.36, 0.55, 9.27], [4.23, 8.3, 0.62], [10.32, 3.23, 4.96], [10.73, 10.63, 9.34], [7.39, 3.02, 7.97], [4.17, 3.05, 8.24], [4.29, 7.64, 3.32], [9.01, 0.05, 0.63], [1.38, 0.26, 6.56], [8.06, 7.07, 7.91], [1.22, 5.06, 4.22], [3.76, 9.64, 5.56], [2.54, 2.83, 0.9], [0.73, 4.49, 0.03]]}}, "density": {"method": "The volume that VASP's r²SCAN+rVV10 gave after the learned potential's quench.", "known_error": "It was 4% from the measured density (root mean square) in 45 oxide glasses and dense films.", "g_per_cm3": 8.89}, "thermal_conductivity": {"method": "Calculated by the harmonic theory of Allen and Feldman, in r²SCAN+rVV10 without spin, by our plane-wave PAW DFT code. That relaxed the cell's atoms again at its volume, to 0.003 eV/Å, and found its force constants by perturbation theory, at 500 eV and Γ. They were interpolated to 4×4×4 wavevectors, with the long-ranged forces of the Born charges. A mode's diffusivity sums its couplings to the others by the heat flux, and we gave that sum's delta function a Gaussian's standard deviation of 1.1 meV, which is four spacings of the lower half of the modes. The modes have Bose–Einstein statistics, and the structure is frozen at every temperature. Anharmonicity, the long free paths of sound waves, any electrons' heat and a film's interfaces are left out.", "known_error": "It usually reads low, and it failed its check on films. For about 55 bulk oxide glasses at room temperature, it gave a median 0.8 of the measured value, and 0.65 to 1.1 for eight in ten. About a quarter of those were measured as diffusivities, which we multiplied by our own heat capacities. For 19 oxide and nitride films the median was 0.8 too, but that range was 0.5 to 1.6, and it predicted the changes between one laboratory's films no better than assuming none. In–Zn and In–Ga–Zn oxides read 0.45 to 0.75, and no oxide of Hf or Zr could be checked. Other temperatures are nearly unchecked, and the cold values can be much lower still, as Si₃N₄'s was at 100 K.", "at_300_k_w_per_m_k": 0.754, "along_x_y_and_z_at_300_k_w_per_m_k": [0.711, 0.769, 0.78], "by_temperature_w_per_m_k": {"100 K": 0.378, "150 K": 0.516, "200 K": 0.622, "250 K": 0.699, "300 K": 0.754, "400 K": 0.822, "500 K": 0.86, "600 K": 0.882}}, "dielectric_response": {"method": "Perturbation theory in r²SCAN+rVV10 by our DFT code, on a shifted 2×2×2 mesh, with the ions' part from the harmonic modes at Γ. One soft mode can dominate that part in a cell.", "known_error": "These weren't themselves checked against measurements. In 356 oxide cells both constants were a median 2% above those of a method in VASP, whose static constant erred by about 25% against measured oxides. That one was 1.6 to 1.8 times too high for five of nine films with much La or Zr, and only 0.4 to 0.6 of the four highest measured constants, those of Nb₂O₅, SrTa₂O₆, LaLuO₃ and a bismuth borate.", "electronic_dielectric_constant": 4.21, "static_dielectric_constant": 19.4, "mean_born_charges_e": {"Ba": 2.85, "Hf": 4.88, "O": -2.47}}, "run_times": ["r²SCAN+rVV10 relaxation, perturbation theory with a field and Allen–Feldman sums in our DFT code (100 atoms): 1,137 s on 16 vCPUs (AMD EPYC)."]}